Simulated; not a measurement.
{"formula": "LaTiN2", "space_group": "Pmmn", "property": "plasma frequency and Fermi velocity", "method": {"name": "r²SCAN", "program": "The DFT code and BoltzTraP2 26.3.1", "known_error": "In our tests on 28 metals, its plasma frequencies missed the measured ones by 13% in the median and were mostly too high, most of all in the magnets Fe and FeSn, at 1.7 and 2.6 times the measured."}, "notes": ["BoltzTraP2 interpolated the bands from 294 irreducible k-points. The sums over the Fermi surface are at 300 K, without spin–orbit coupling. The plasma frequency is Drude's, unscreened. All electrons are taken to have one mean free path λ, which isn't calculated. Correlations that make electrons heavier are left out."], "structure": {"origin_choice": 2, "cell": {"a": 3.51, "b": 4.098, "c": 7.78}, "sites": [["La", "2a", 0.25, 0.25, 0.1593], ["Ti", "2a", 0.25, 0.25, 0.5815], ["N", "2a", 0.25, 0.25, 0.8352], ["N", "2b", 0.25, 0.75, 0.5575]], "relaxed_in": "r²SCAN", "starting_structure": "a calculated one, made by putting other elements into a structure from the Materials Project or the Crystallography Open Database and relaxing it with the learned potential PET-OMat"}, "values": {"plasma_frequency_eV": 3.6, "rms_fermi_velocity_1e5_m_per_s": 4.21, "resistivity_times_mean_free_path_1e-16_ohm_m2": 17.3, "lowest_plasma_frequency_eV": 3.07, "highest_plasma_frequency_eV": 3.9, "resistivity_times_mean_free_path_along_best_axis_1e-16_ohm_m2": 15.2, "resistivity_times_mean_free_path_along_worst_axis_1e-16_ohm_m2": 21.2}, "ground_state": {"method": "r²SCAN", "program": "dft", "energy_above_hull_meV_per_atom": 22, "magnetic_order": "none"}, "notes_on_the_results": {"notes": ["The plasma frequency is 3.90 eV along a, 3.77 along b and 3.07 along c, with a root mean square of 3.60. On their own k-mesh, these sums have 0.39 states per eV and atom at the Fermi level.", "The resistivity times λ is 15.2 × 10⁻¹⁶ Ω m² along a, 16.5 along b and 21.2 along c, with a harmonic mean of 17.3."]}, "run_times": {"this_property": ["r²SCAN single point with band energies (8 atoms, 432 k-points, bands at 126 k-points): 16 s on 4 vCPUs (AMD EPYC).", "r²SCAN single point with band energies, 2 runs (8 atoms, 432 k-points): 6 s (bands at 294 k-points) and 7 s (bands at 320 k-points) on 16 vCPUs (AMD EPYC).", "BoltzTraP2, band interpolation and Boltzmann transport, 2 runs (8 atoms, 4 bands): 3 s (126 irreducible k-points) and 3 s (294 irreducible k-points) on 4 vCPUs (AMD EPYC).", "Together these used 4.9 vCPU-minutes."]}}